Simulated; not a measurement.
{"formula": "ScGe2TaO8", "space_group": "I-4m2", "property": "refractive index and optical absorption", "method": {"name": "r²SCAN by independent particles, moved to HSE06's gap, without excitons, local fields, phonons or spin–orbit coupling", "program": "dft", "known_error": "In our tests on 54 crystals with direct gaps over 1.2 eV, it missed the refractive index measured below the gap by 3% on average, while Abbe numbers were about a quarter too high, and absorption near the edge was often only half the measured."}, "notes": ["The onsets share the error of HSE06's gap. In our tests on 35 oxides of early transition metals to which it gave over 4 eV, HSE06's gap was always wider than the measured one, mostly an edge of absorption, by 1.0 eV on average.", "Coordinates of k are in the reciprocal axes of the conventional cell.", "The remaining notes are on the crystal's structure and ground state.", "In a wide-gap oxide of Ti, V, Nb, Ta, Mo or W, the gap in r²SCAN is typically 0 to 15% below the measured edge of absorption, by our tests."], "caution": "Some of these results are doubtful; see the notes after them.", "structure": {"cell": {"a": 6.572, "c": 6.209}, "sites": [["Sc", "2a", 0, 0, 0], ["Ge", "2b", 0, 0, 0.5], ["Ge", "2c", 0, 0.5, 0.25], ["Ta", "2d", 0, 0.5, 0.75], ["O", "8i", 0.1965, 0, 0.3125], ["O", "8i", 0.3163, 0, 0.9526]], "relaxed_in": "r²SCAN", "starting_structure": "a calculated one from the Alexandria database"}, "values": {"refractive_index_at_long_wavelengths": 1.99, "electronic_permittivity": 3.96, "refractive_index_at_589_nm": 2.02, "refractive_index_at_589_nm_by_polarisation": {"across c": 1.99, "along c": 2.09}, "birefringence_at_long_wavelengths": 0.092, "birefringence_at_589_nm": 0.095, "abbe_number": 40, "onset_of_direct_absorption_at_1_per_μm_eV": 5.97, "onset_above_band_gap_eV": 0.4, "onset_of_direct_absorption_at_10_per_μm_eV": 6.08, "direct_absorption_at_589_nm_per_μm": 0, "efficiency_of_an_ideal_solar_cell_0.5_μm_thick_by_direct_absorption_percent": 0.0}, "ground_state": {"method": "r²SCAN", "program": "dft", "energy_above_hull_meV_per_atom": 76, "magnetic_order": "none"}, "notes_on_the_results": {"notes": ["Every transition is moved up by 1.24 eV, which makes the least direct gap 5.97 eV, as in HSE06. The band gap in HSE06 is 5.57 eV, and without phonons nothing is absorbed between the two.", "The transition across r²SCAN's least direct gap, at a point near k = (0.25, 0, 0), is weak: its Kane energy 2|p|²/m is 0.14 eV, as a mean over polarisations (0.02 across c and 0.37 along c). The first transition at that point whose mean Kane energy is 1 eV or more lies 0.61 eV higher.", "Up to 13 eV, the mean ε₂, smoothed by 0.1 eV, has a peak of 6.7 at 8.4 eV.", "Spin–orbit coupling, which is left out, narrows the least direct gap by 0.11 eV, and may move the onsets by as much."]}, "run_times": {"this_property": ["HSE06 single point with band energies (12 atoms, 32 k-points, bands at 3 k-points): 15 s on 16 vCPUs (AMD EPYC).", "r²SCAN single point with independent-particle optics (12 atoms, 5×5×5 k-mesh, 92 bands, k·p interpolation between the k-points): 46 s on 4 vCPUs (AMD EPYC).", "r²SCAN single point with independent-particle optics (12 atoms, 5×5×5 k-mesh, 1 k-point for the optics, 32 empty bands): 13 s on 4 vCPUs (AMD EPYC).", "Together these used 7.9 vCPU-minutes."]}}